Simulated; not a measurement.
{"formula": "HgCd2S3", "space_group": "Cc", "property": "point defect", "of": {"defect": "Li on Cd's site", "site": ["Cd", "4a", 0.4985, 0.0829, 0.5002]}, "method": {"name": "r²SCAN+rVV10 supercell at one k-point, searched from several starting structures in PBEsol, corrected for its size, and set against HSE06's band edges", "program": "VASP 6.6.1, with our DFT code for the band edges and the permittivity, and pydefect 0.10.1 for the correction", "known_error": "Twenty-four acceptors' levels were 0.26 eV from measured ones on average, and mostly too deep; formation energies were 0.5 eV off for Schottky and Frenkel pairs, nearly all in halides, and a like calculation of neutral oxygen vacancies was 0.8 eV off."}, "notes": ["The remaining notes are on the crystal's structure and ground state.", "Without spin–orbit coupling, a narrow gap in r²SCAN+rVV10 of a compound of Sb, Te, Hg or Tl can be too wide as well as too narrow."], "caution": "Some of these results are doubtful; see the notes after them.", "values": {"host_band_gap_eV": 1.52, "stable_charges": [1, -1], "further_charges_may_be_stable": true, "transition_levels": [{"charges": "+1/-1", "above_valence_band_eV": 0.15, "below_conduction_band_eV": 1.38}], "formation_energy_with_fermi_level_at_valence_band_top_eV": {"+1": 0.92, "-1": 1.21}, "formation_energy_with_fermi_level_in_mid_gap_eV": 0.45, "growth_for_these_energies": {"favours_the_defect": "most", "chemical_potentials_from_elements_at_0_K_eV": {"Li": -2.27, "Cd": -1.57}, "in_equilibrium_with": ["the phases into which the crystal would decompose, in its place", "elemental S", "solid HgS from the Materials Project", "solid Li₂S from the Materials Project"]}}, "structure": {"cell": {"a": 7.182, "b": 12.436, "c": 7.188, "beta": 109.53}, "sites": [["Hg", "4a", 0, 0.0841, 0], ["Cd", "4a", 0.0001, 0.25, 0.5002], ["Cd", "4a", 0.4985, 0.0829, 0.5002], ["S", "4a", 0.3729, 0.4159, 0.123], ["S", "4a", 0.3739, 0.2483, 0.6266], ["S", "4a", 0.3774, 0.0837, 0.1266]], "relaxed_in": "r²SCAN+rVV10", "starting_structure": "a calculated one from the Alexandria database"}, "ground_state": {"method": "r²SCAN+rVV10", "program": "our DFT code", "energy_above_hull_meV_per_atom": 18, "magnetic_order": "none"}, "notes_on_the_results": {"notes": ["Charges from +1 to −1 were calculated, in a supercell of 48 atoms whose images lie 11.0 Å apart. There, at one mean-value k-point, away from Γ, VASP relaxed nine defect structures with PBEsol, and then, with r²SCAN+rVV10, the best at each charge that the defect held. A relaxation stops, often at its first step in the second functional, once it is predicted to gain under 4 meV more in the first or 8 meV in the second, and that gain is counted. One that runs out of steps may have up to 50 meV left. The size correction (after Kumagai and Oba) uses a static permittivity of 11.8 to 12.6 by axis. Of two sites it is on the one that is lowest at a charge of −1, by 0.00 eV in PBEsol. Its other charges were started only there, and on another site its levels may differ.", "Aligned by the mean electrostatic potential, HSE06's valence-band top lies 0.35 eV below r²SCAN+rVV10's, and its conduction-band bottom 0.28 eV above r²SCAN+rVV10's, whose gap is 0.89 eV with the supercell's settings. These values leave out spin–orbit coupling, which hardly changes the ground state's gap. Unless it is said below, a deep level stays put while those edges move, so its depth changes by that edge's shift.", "The level (+1/−1) takes more than one electron at once, but there the charge 0 lies 0.09 eV higher by a hydrogen-like estimate, so near that a negative U isn't shown.", "At a charge of −1, it has 4 S at 2.43 Å, where Cd had 4 S at 2.53 Å. At a charge of +1, it has 4 S at 2.31 to 2.42 Å, where Cd had 4 S at 2.53 Å, and lies 0.4 Å off the site, and 2 S atoms have moved 1.0 to 1.1 Å off their sites.", "These energies put the crystal 18 meV per atom above its competing phases of other formulas, which is within the functional's error, so it is taken as level with them, which narrows the chemical potentials' range or fixes them.", "With the Fermi level less than 0.31 eV below the conduction-band bottom its energy is below zero, so it would form until it had pushed the Fermi level back.", "The level (+1/−1) lies inside r²SCAN's own valence band, and would leave the gap if it moved with that edge to HSE06's. This Li has no valence electron left to give once the defect's charge is −1, so at +1 the further holes are on the host's atoms, some of which may have formed a new bond. Only the nearest neighbours are listed, so longer bonds may be left out."]}, "run_times": {"this_property": ["Our DFT code, r²SCAN single point, 2 runs (12 atoms): 10 s (32 k-points) and 32 s (135 k-points) on 4 vCPUs (AMD EPYC).", "Our DFT code, r²SCAN single point with band energies (12 atoms, 84 k-points, bands at 150 k-points): 22 s on 16 vCPUs (AMD EPYC).", "Our DFT code, r²SCAN single point with band energies, 2 runs (12 atoms): 18 s (4×4×4 k-mesh, bands at 4 k-points) and 33 s (84 k-points, bands at 5 k-points) on 4 vCPUs (AMD EPYC).", "Our DFT code, HSE06 single point (12 atoms, 63 k-points): 2.4 min on 16 vCPUs (AMD EPYC).", "Our DFT code, r²SCAN DFPT Γ-point phonons, permittivity and Born charges with their ground state (12 atoms, 84 k-points, 288-point k-mesh for the density and further k-points of its own for the field's response): 5.0 min on 16 vCPUs (AMD EPYC).", "pydefect, finite-size charge corrections, 8 runs: 2 to 3 s each on 4 vCPUs, summing to 20 s.", "Its runs, timed or not, include those on the perfect crystal, and any on an element, but not those behind its hull of competing phases."]}}